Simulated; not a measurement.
{"step": "Hf(N(CH3)2)(NH3)(Cp)* → Hf(NH3)(Cp)* + N(CH3)2*", "abbreviations": {"Cp": "cyclopentadienyl, C5H5"}, "face": "HfN(100)", "about": "Part of a network of reactions for the thermal atomic layer deposition of HfN on itself. The slab was cut from the crystal at rev-vdW-DF2's lattice (a = 4.529 Å), and is 6.9 Å thick, with its lowest 50% of atoms held and Hf and N outermost. In rev-vdW-DF2 it had the lowest surface energy of 6 endings with the film's own formula, of 6 low-index faces that aren't polar, each in its smallest cell. In rev-vdW-DF2's tests of this slab with Cl, CO and an adatom, a finer k-mesh than the energies' moved an energy of adsorption by up to 0.02 eV (1.1%), a wider cell (where the site was the same) by 0.01 eV (0.6%), and more held layers by 0.07 eV (3.0%), where the percentages are of those energies' mean size. Its low work function can bring the program's warning of density in the vacuum, but 7.5 Å more vacuum moved the energies of NH₃, NH₂ and Br by at most 0.001 eV (0.1% of their binding). Vibrations are taken on a rigid slab, so by the reduced mass the stretch of a bond to one of its N, other than H's, can be a quarter or more too low.", "method": "Plane-wave PAW DFT in our DFT code. rev-vdW-DF2 made the structures and vibrations, from starts that learned potentials proposed, and r²SCAN+rVV10, optB88-vdW and RPBE are single points on those structures. optB88-vdW is close kin to rev-vdW-DF2, so their agreement shows little, and RPBE has no dispersion, so it binds large fragments too weakly. A star marks what is adsorbed. Each fragment is alone in its cell on a clean face, where a film that grows is crowded and rough. Energies are electronic, with no zero-point energy unless they say so. The slab is Hf60N60, with its lowest 60 atoms held, in a cell of 1.54 nm² by 25 Å, with a dipole correction. Its k-mesh is 2×2 shifted for structures and 3×3 shifted for energies, which are extrapolated from a Gaussian smearing of 0.2 eV. Each energy had a search for lower electronic states. rev-vdW-DF2's also tested for a magnet, and the other methods have spin only where it found one. Wavenumbers are with the slab held still, so by the reduced mass the stretch of a bond to one of its atoms is too low, by up to about half where that atom is much the lighter. Reactants and products are each at their lowest found, and apart, from runs that aren't among those timed here. Atoms count as bonded within 1.22 times the sum of their covalent radii plus 0.1 Å, and hollows of different stacking aren't told apart.", "search": "The learned potential PET-MAD began 18 scans and 40 guesses with the bonds half made, and refined the lowest, which it also tried at 24 other places. Another learned potential climbed from 32 copies of the lowest tops. DFT tried 2 of the lowest paths, and a lower one may exist. Moves between sites and conformers are taken to be faster than the step. One calculator jumped between all these structures, which is the likely cause of any warning on its trajectory's energy.", "known_errors": ["Against 15 barriers of small molecules on Ru, Rh, Ir and NiAl, derived from measurements (three are those of functionals that match molecular beams, one of them RPBE), the mean absolute error was 0.41 eV (46% of the mean size) in rev-vdW-DF2, 0.50 (55%) in r²SCAN+rVV10, 0.35 (39%) in optB88-vdW and 0.16 (18%) in RPBE. On average rev-vdW-DF2 put the 7 from the gas 0.56 eV (77%) too low, the 5 splittings on the surface 0.29 eV (31%) too low and the 3 recombinations 0.28 eV (22%) too high. In rev-vdW-DF2, 29 differences between them of over 0.2 eV (0.87 on average) were 58% off, and 86% had the right sign. So rev-vdW-DF2 missed our pass mark (0.2 eV and 25%, with differences under 50% off and 85% right in sign). RPBE met it. Trends between faces are barely tested. No measured case had a halogen, a precursor or a large ligand, or was on Mo or a silicide.", "In all 26 whole reactions that were checked against tabulated enthalpies (of metal halides, carbonyls and RuO₄), all four methods put the way from the gaseous precursor to the film too far uphill, by a mean 1.6 to 1.9 eV a molecule (47% to 57% of the mean size). Their spread doesn't show this error, and how it's shared among the steps is unknown.", "A random 162 steps were searched again on PET-MAD alone, about three times as hard and from another seed. In rev-vdW-DF2 its top was over 0.1 eV lower (about 14% of a typical barrier) in 24, and that much higher in 11. Only 10 of the lower ones were converged saddles that lead to the products, and those were at most 0.5 eV lower.", "As a test of the program alone, VASP made r²SCAN+rVV10 single points on the same structures for 1099 steps of smaller fragments without spin. Its barriers differed from our DFT code's by a mean 0.004 eV (0.6% of their mean size), and by at most 0.03."], "outcome": "The top is a saddle that was converged on DFT's forces, with a negative curvature along its mode. DFT relaxations from its two sides gave the structures before and after it. Those could stop at 0.05 eV/Å, so either may be a shelf and no true minimum.", "top_above_the_reactants_eV": {"r²SCAN+rVV10": 1.21, "optB88-vdW": 1.04, "RPBE": 0.87}, "reaction_energy_eV": {"rev-vdW-DF2": 0.52, "r²SCAN+rVV10": 0.6, "optB88-vdW": 0.48, "RPBE": 0.02, "range": "0.58 eV, 143% of their mean size (0.12 eV without RPBE)", "signs": "too near zero to tell"}, "rates": {"about": "By transition-state theory, at kT/h over the highest in free energy of the top and the two sides, with no tunnelling, diffusion or count of equivalent paths. Where two fragments meet, a constant is per site, and is to be multiplied by both coverages. The adsorbate's atoms vibrate harmonically on a rigid slab, with imaginary modes and those under 50 cm⁻¹ raised to that, which understates the entropy of what is loosely bound.", "°C": [200, 300, 400], "forward": {"rev-vdW-DF2_zero_point_change_to_the_top_eV": -0.01, "rev-vdW-DF2_prefactor_over_the_top_at_300_°C_per_s": "9.5e+13", "log10_rate_constant_per_s": {"rev-vdW-DF2": [2.6, 4.6, 6.0], "r²SCAN+rVV10": [1.1, 3.4, 5.0], "optB88-vdW": [2.9, 4.9, 6.3], "RPBE": [4.7, 6.4, 7.6], "range": [3.6, 3.0, 2.6], "range_without_RPBE": [1.8, 1.5, 1.3]}}, "backward": {"rev-vdW-DF2_zero_point_change_to_the_top_eV": 0.01, "rev-vdW-DF2_prefactor_over_the_top_at_300_°C_per_s": "1.9e+11", "log10_rate_constant_per_s": {"rev-vdW-DF2": [5.3, 6.4, 7.1], "r²SCAN+rVV10": [4.8, 5.9, 6.7], "optB88-vdW": [5.3, 6.3, 7.0], "RPBE": [2.1, 3.7, 4.8], "range": [3.2, 2.7, 2.3], "range_without_RPBE": [0.5, 0.5, 0.4]}}}, "in_rev-vdW-DF2": {"apart": {"Hf(N(CH3)2)(NH3)(Cp)*": "Hf to 4 Hf and 1 N; N to 1 Hf; C to 1 Hf (×2)", "Hf(NH3)(Cp)*": "Hf to 4 Hf and 1 N; C to 1 Hf; H to 1 Hf", "N(CH3)2*": "N to 1 Hf"}, "along_the_path": {"before": {"eV_against_the_top_on_the_structures_mesh": -1.06, "parting_Hf1–N6_Å": 2.32, "bonded": "Hf to 4 Hf and 1 N; N to 1 Hf; C to 1 Hf (×2)"}, "top": {"eV_against_the_top_on_the_structures_mesh": 0.0, "parting_Hf1–N6_Å": 3.35, "bonded": "Hf to 4 Hf and 1 N; N to 1 Hf; C to 1 Hf; H to 1 Hf"}, "after": {"eV_against_the_top_on_the_structures_mesh": -0.44, "parting_Hf1–N6_Å": 4.05, "bonded": "Hf to 4 Hf and 1 N; N to 2 Hf; C to 1 Hf; H to 1 Hf"}}, "at_the_top": {"bonds_to_the_slab_Å": {"Hf1–N(s)": [2.18], "Hf1–Hf(s)": [3.04, 3.17, 3.22, 3.25], "N6–Hf(s)": [2.23], "C13–Hf(s)": [2.66], "H14–Hf(s)": [2.33]}, "own_bonds_Å": {"C2–N6": 1.45, "N6–C7": 1.45, "Hf1–C11": 2.46, "Hf1–C13": 2.44, "C11–C13": 1.44, "Hf1–C15": 2.48, "C13–C15": 1.44, "Hf1–C17": 2.53, "C15–C17": 1.41, "Hf1–C19": 2.51, "C11–C19": 1.42, "C17–C19": 1.43, "Hf1–N21": 2.35}, "bader_charge_e": -0.29, "bader_charges_e": {"Hf1": 1.23, "C2": 0.34, "N6": -1.15, "C7": 0.33, "C11": -0.16, "C13": -0.33, "C15": -0.15, "C17": -0.14, "C19": -0.16, "N21": -1.13}, "work_function_eV": {"clean": 2.87, "with_it": 2.58}, "d_band_centre_of_the_bonded_atoms_when_clean_eV": 1.44, "largest_move_of_a_slab_atom_Å": 0.31, "wavenumbers_cm-1": "161i 47 60 62 87 91 96 103 121 124 126 162 172 208 236 244 246 267 294 302 322 452 468 536 569 580 727 747 778 793 816 851 880 917 960 983 1024 1031 1045 1056 1090 1101 1123 1144 1190 1223 1321 1352 1364 1385 1390 1394 1407 1412 1431 1446 1538 1569 2764 2814 2818 2850 2901 2924 2948 3106 3119 3140 3154 3210 3314 3351", "structure_Å": "Hf1 0.00 0.00 2.16; C2 2.21 3.45 2.92; H3 2.23 2.86 3.86; H4 3.12 3.19 2.35; H5 2.30 4.52 3.21; N6 1.01 3.20 2.13; C7 -0.14 3.54 2.95; H8 -0.20 2.94 3.89; H9 -1.07 3.38 2.39; H10 -0.12 4.61 3.28; C11 2.19 -0.03 3.28; H12 2.94 0.73 3.04; C13 2.03 -1.28 2.60; H14 2.83 -1.76 2.00; C15 0.97 -2.00 3.25; H16 0.65 -3.01 3.01; C17 0.52 -1.20 4.32; H18 -0.30 -1.47 5.00; C19 1.25 0.02 4.34; H20 1.11 0.85 5.03; N21 -1.90 0.60 3.40; H22 -2.48 1.35 3.02; H23 -2.46 -0.27 3.30; H24 -1.77 0.79 4.40; Hf(s) -1.92 1.34 -0.10; Hf(s) 1.22 2.21 0.15; Hf(s) -1.12 -1.82 0.00; Hf(s) 2.04 -1.00 -0.05; N(s) 0.08 0.20 -0.01"}}, "notes": ["Whatever has over nine atoms other than H is in a wider cell than the rest. Each energy is taken against its own cell's clean slab."], "run_times": ["a search for a fragment's poses with the learned potential PET-MAD (144 atoms): 1,385 s on 16 vCPUs (AMD EPYC).", "a search for a step's saddles with the learned potential PET-MAD (144 atoms): 2,167 s on 16 vCPUs (AMD EPYC).", "rev-vdW-DF2 search for a saddle and its ends in our DFT code, with the learned potential PET-MAD choosing the steps, 2 runs (144 atoms): 3,432 to 4,511 s each on 16 vCPUs (AMD EPYC, Intel Xeon).", "rev-vdW-DF2 relaxation of a slab in our DFT code (120 atoms): 125 s on 16 vCPUs (AMD EPYC).", "a run of our DFT code that needed more memory, 2 runs (120 to 144 atoms): 208 to 1,107 s each on 16 vCPUs (Intel Xeon).", "rev-vdW-DF2 single point on a slab in our DFT code, with a search for lower electronic states, 2 runs (120 to 144 atoms): 752 to 928 s each on 32 vCPUs (AMD EPYC).", "r²SCAN+rVV10 single point on a slab in our DFT code, with a search for lower electronic states, 2 runs (120 to 144 atoms): 596 to 899 s each on 16 vCPUs (AMD EPYC, Intel Xeon).", "optB88-vdW single point on a slab in our DFT code, with a search for lower electronic states, 2 runs (120 to 144 atoms): 182 to 219 s each on 16 vCPUs (AMD EPYC).", "RPBE single point on a slab in our DFT code, with a search for lower electronic states, 2 runs (120 to 144 atoms): 162 to 276 s each on 16 vCPUs (AMD EPYC, Intel Xeon).", "rev-vdW-DF2 single point on a slab in our DFT code, with a search for lower electronic states (120 atoms): 70 s on 16 vCPUs (AMD EPYC).", "searches for saddles and their ends with a learned potential, and not DFT (144 atoms): 28 s on one shared H100.", "rev-vdW-DF2 force constants of an adsorbate by finite differences in our DFT code, 4 runs (144 atoms): 1,945 to 2,695 s each on 16 vCPUs (AMD EPYC, Intel Xeon)."]}